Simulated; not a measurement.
{"formula": "Zr3MnRh2", "space_group": "Cmmm", "property": "magnetic ordering temperature, exchange couplings and magnons", "method": {"name": "r²SCAN linear response, with a classical Monte Carlo", "program": "The DFT code and UppASD 6.0.2"}, "notes": ["The spins are turned slightly, with all the electrons free to relax, and the energy is mapped on E = −Σ J e·e over pairs of unit vectors, so a positive J favours parallel spins.", "The Curie–Weiss temperature is much rougher than an ordering temperature, and can have the wrong sign where couplings compete.", "A coupling's neighbours are the number of such pairs that an atom of its first site has, on average.", "An element's sites are numbered as they come in the structure.", "The remaining notes are on the crystal's structure and ground state.", "r²SCAN can give a metal moments that are too large, or that the real one lacks, and can choose the wrong order."], "values": {"curie_temperature_K": 777, "mean_field_temperature_K": 1370, "curie_weiss_temperature_K": 1370, "model_keeps_the_order": true, "magnon_bandwidth_meV": 551, "spin_wave_stiffness_meV_Å2": 639, "exchange_stiffness_pJ_per_m": 5.7, "mean_spins_with_what_they_induce_μB": {"Mn": 2.39}, "chief_couplings": [{"pair": "Mn–Mn", "distance_Å": 3.03, "neighbours": 2, "J_meV": 123.7}, {"pair": "Mn–Mn", "distance_Å": 4.6, "neighbours": 2, "J_meV": 10.2}, {"pair": "Mn–Mn", "distance_Å": 5.01, "neighbours": 1, "J_meV": 14.3}, {"pair": "Mn–Mn", "distance_Å": 6.67, "neighbours": 2, "J_meV": 21.5}, {"pair": "Mn–Mn", "distance_Å": 6.8, "neighbours": 2, "J_meV": 23.2}]}, "structure": {"cell": {"a": 4.598, "b": 13.97, "c": 6.666}, "sites": [["Zr", "4k", 0, 0, 0.2496], ["Zr", "8n", 0, 0.3347, 0.2537], ["Mn", "4i", 0, 0.1792, 0], ["Rh", "2b", 0.5, 0, 0], ["Rh", "2c", 0.5, 0, 0.5], ["Rh", "4j", 0, 0.1644, 0.5]], "relaxed_in": "r²SCAN", "starting_structure": "a calculated one from the Alexandria database"}, "ground_state": {"method": "r²SCAN", "program": "dft", "energy_above_hull_meV_per_atom": 72, "magnetic_order": "ferromagnetic"}, "notes_on_the_results": {"notes": ["In this calculation it is a metal. The moments on Zr1 (0.22 μB), Zr2 (0.35 μB) and Rh1 (0.25 μB) count as induced, and not as spins. Induced moments are by Hirshfeld's partitioning.", "All of one atom's couplings add up to: Mn +353 meV. The model fades them out between 12 and 24 Å, and each sum is of the faded ones, though the chief couplings are given whole.", "In the model this order is stable against every small turn, so no spiral, canting or other order lies lower.", "The magnons are from linear spin-wave theory without anisotropy. Their stiffness is the geometric mean of three principal values that run from 290 to 1100 meV Å². The higher magnons would be broadened by the electrons' spin flips.", "The response is on a k-mesh of 576 points, with a smearing of 0.1 eV.", "A metal's distant couplings converge slowly. In our test on 142 metals of up to 16 atoms, by the force theorem, a k-mesh 1.5 times as fine, with the couplings faded out by 36 Å, changed the mean-field temperature by a median 1%. It changed those stiffnesses and magnon speeds that we would give as values by a median 3%, and one in ten by over 14%, and it reversed the order's stability against small turns in 9 of the metals."]}, "run_times": {"this_property": ["r²SCAN single point (12 atoms, 72 k-points, spin-polarised, light settings): 14 s on 4 vCPUs (Intel Xeon).", "r²SCAN single point with exchange couplings (12 atoms, 576 k-points, spin-polarised): 3.6 min on 16 vCPUs (Intel Xeon).", "UppASD, classical Heisenberg Monte Carlo temperature scan with the model's ground state and spin waves (2 spins and 542 couplings per cell, supercells of some thousands of spins): 5.0 min on 2 vCPUs (Intel Xeon).", "Together these used 68 vCPU-minutes."]}}